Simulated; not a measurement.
{"formula": "LaIrIn4", "space_group": "Cmcm", "property": "surface energy and work function", "of": {"face": "(1 1 2)", "termination": "In, with Ir at 0.17 Å beneath it as cut"}, "method": {"name": "r²SCAN on a slab", "program": "dft", "known_error": "In our r²SCAN tests, work functions were 0.2 eV too low on average and up to 0.7 (37 faces of 16 crystals), and five elements' mean surface energies within 21% of measurement; compounds' are untested."}, "notes": ["The surface stress is rough: in our test on one face of a metal, it went from 0.8 to 1.9 N/m with the mesh and the thickness.", "The cut breaks 13.8 In–In (2.96 to 3.71 Å), 13.8 La–In (3.34 to 3.83 Å), 5.9 Ir–In (2.69 to 2.80 Å) and 2.0 La–Ir (3.39 Å) bonds per nm², for the two new faces together.", "The slab is bare and stoichiometric. A learned potential (PET-OMat) chose its cut and starting positions, from which r²SCAN relaxed it. A reconstruction may have been missed, and no other thickness was tried.", "The values leave out spin–orbit coupling."], "values": {"surface_energy_J_per_m2": 0.94, "work_function_eV": 3.95, "tensile_surface_stress_averaged_over_directions_N_per_m": 1.3, "outer_atoms_move_out_from_slab_middle_A": {"In": 0.1}}, "structure": {"cell": {"a": 4.538, "b": 17.007, "c": 7.426}, "sites": [["La", "4c", 0, 0.3747, 0.25], ["Ir", "4c", 0, 0.7264, 0.25], ["In", "4a", 0, 0, 0], ["In", "4c", 0, 0.5701, 0.25], ["In", "8f", 0, 0.1856, 0.0507]], "relaxed_in": "r²SCAN", "starting_structure": "a calculated one from the Alexandria database", "slab": {"atoms": 48, "thickness_A": 11.3, "surface_cell": {"a": 8.8, "b": 11.73, "gamma": 101.5}}}, "ground_state": {"method": "r²SCAN", "program": "dft", "energy_above_hull_meV_per_atom": 0, "magnetic_order": "none"}, "run_times": {"this_property": ["The learned potential PET-OMat, first guess at the structure, which DFT may not use (12 atoms): 9 s on 4 vCPUs (AMD EPYC).", "The learned potential PET-OMat, screening and relaxations of candidate slabs, 3 runs (at most 112 atoms): from 36 s (1 face) to 8.8 min (14 faces) on 16 vCPUs, summing to 10 min.", "r²SCAN relaxation in a fixed cell (48 atoms, 20 k-points, cell with vacuum, 5 steps): 7 s on one H100 GPU.", "r²SCAN relaxation in a fixed cell, 3 runs (cell with vacuum): from 53 s (24 atoms, 40 k-points, 5 steps) to 83 s (60 atoms, 15 k-points, 5 steps) on 16 vCPUs (Intel Xeon), summing to 3.5 min.", "r²SCAN single point, 5 runs: from 76 s (24 atoms, 96 k-points, cell with vacuum) to 1.9 min (60 atoms, 32 k-points, cell with vacuum) on 16 vCPUs, summing to 8.6 min.", "r²SCAN single point, 3 runs: from 2.2 min (12 atoms, 768 k-points) to 6.0 min (12 atoms, 805 k-points) on 4 vCPUs (Intel Xeon), summing to 12 min.", "Together these used 6.8 vCPU-hours and 7 s of an H100.", "These runs were for 4 cuts of its faces together."]}}